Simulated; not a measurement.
{"formula": "UVCl6", "space_group": "C2/m", "property": "magnetic ordering temperature, exchange couplings and magnons", "method": {"name": "r²SCAN+U+rVV10 (U = 1 eV on V) fit to collinear orders' energies, with a classical Monte Carlo", "program": "The DFT code and UppASD 6.0.2", "known_error": "On oxides and fluorides with a U it was mostly too low, and came within a quarter of the measured ordering temperature for 7 of 9 in our first test but only 1 of 11 in a second, where it gave 0.1 to 2 times the measured one, and it was far too high for a ferromagnetic iodide."}, "notes": ["These values belong to the calculated collinear order, which may well not be the real one, and another order would have others.", "The couplings are from the energies of collinear orders, with the relaxed crystal held. 23 runs were made, in cells of up to 32 atoms. The k-meshes have 24 to 96 points.", "The Curie–Weiss temperature is much rougher than an ordering temperature, and can have the wrong sign where couplings compete.", "With a U the couplings and magnons may still be too strong. Classical spins order too low, which can hide that in the temperature.", "The remaining notes are on the crystal's structure and ground state.", "A partly filled 5f shell has several states in r²SCAN, and a calculation can end in one that is up to 0.1 eV per atom above the lowest, with another gap and another ranking of the magnetic orders. In our tests against measurement, r²SCAN bound uranium's fluorides and chlorides too strongly, by 0.06 to 0.24 eV per atom, and most at its highest valences.", "The ground state's moments on uranium are the spins alone, without the orbital moments that spin–orbit coupling brings. The real moments on uranium, and their order, may be quite different, or they may vanish.", "r²SCAN puts the filled 5f levels of uranium too high and the empty ones too low, so the real gap may be much wider than r²SCAN's, as it was by 1.5 to 2 eV in our tests of three dioxides.", "r²SCAN+U+rVV10 can choose the wrong magnetic order, or give one to a crystal that really has none."], "caution": "Some of these results are doubtful; see the notes after them.", "structure": {"cell": {"a": 6.334, "b": 10.928, "c": 6.311, "beta": 107.88}, "sites": [["U", "2a", 0, 0, 0], ["V", "2d", 0, 0.5, 0.5], ["Cl", "4i", 0.2559, 0, 0.74], ["Cl", "8j", 0.2341, 0.3396, 0.7381]], "relaxed_in": "r²SCAN+U+rVV10 (U = 1 eV on V)", "starting_structure": "a calculated one from the Alexandria database"}, "values": {"neel_temperature_K": null}, "ground_state": {"method": "r²SCAN+U+rVV10", "program": "dft", "energy_above_hull_meV_per_atom": 49, "magnetic_order": "antiferromagnetic", "kind_of_order_is_decided_in_this_method": false}, "notes_on_the_results": {"notes": ["The fit is too poor for any of the figures below to be given as a value. Such a misfit comes from couplings of more than two spins, from orbitals that are filled differently in different orders, or from longer couplings than could be fitted.", "They are fitted to E = −Σ J e·e over pairs of unit vectors, so a positive J favours parallel spins. There are 7 couplings, out to 6.3 Å, which take in those of longer bonds. Of the couplings, 6 are too small to tell from none, and taken as none. The fit misses the energies by 11 meV per spin, where those energies span 60 meV per spin. The spins are U 2.0 and V 3.0 μB, by the orders' net moments. Spin–orbit coupling is left out, and the functional describes the f moments of U badly, so what follows may be far from the truth.", "The chief couplings in meV, each with the first atom's number of such neighbours: U–V +15.0 (2 at 3.72 Å).", "All of one atom's couplings add up to: U +30.0, V +30.0 meV.", "In the model this order is stable against every small turn, so no spiral, canting or other order lies lower.", "In a classical Monte Carlo (UppASD) it orders at 3.0 K, against 116 K in mean field. Its couplings of over a twentieth of the strongest join the spins only into chains. The Monte Carlo's figure then rests on what little holds the order together, and on the shape of the sample that was simulated, so it isn't given as a value. Whether and where the real crystal orders would also depend on quantum fluctuations and on the anisotropy, which is left out. The Curie–Weiss temperature is +107 K for these classical spins.", "Magnons, by UppASD's linear spin-wave theory without anisotropy: their band is 50 meV wide, and a softer mode lies below the long waves, so no speed is given for them.", "With the same couplings, quantum spins that all had one S would have mean-field and Curie–Weiss temperatures (S + 1)/S times as large as these classical ones. But the model's moments differ in size, and if the real spins do too, no such factor holds.", "The remaining notes are on the crystal's structure and ground state.", "The magnetic order is undecided, since the lowest states are too close to rank with confidence.", "The gap depends on the order: in r²SCAN+U+rVV10 and on the same k-points, another state, with a net moment of 5.0 μB per formula unit, has a gap that is 0.09 eV narrower."]}, "run_times": {"this_property": ["r²SCAN+U+rVV10 single point, 21 runs (spin-polarised): from 60 s (16 atoms, 48 k-points) to 15 min (32 atoms, 24 k-points) on 16 vCPUs, summing to 2.2 h.", "r²SCAN+U+rVV10 single point, 2 runs (8 atoms, 96 k-points, spin-polarised): 7.3 to 7.5 min each on 4 vCPUs (Intel Xeon).", "UppASD, classical Heisenberg Monte Carlo temperature scan with the model's ground state and spin waves (4 spins and 4 couplings per cell, supercells of some thousands of spins): 30 s on 16 vCPUs (AMD EPYC).", "Together these used 36 vCPU-hours."]}}